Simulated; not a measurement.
{"formula": "CaCo2Ge2", "space_group": "I4/mmm", "property": "magnetic moments under pressure", "method": {"name": "r²SCAN, from cells of slightly less and more volume with the shape and atoms relaxed, at 0 K", "program": "dft", "known_error": "In our tests of r²SCAN on three strongly magnetic metals, the net moment's fall with pressure was within 12% of the measured one in two of them, but three times too small in YFe₂, and in 29 crystals whose d ln m/d ln V was 1 or more, another meta-GGA found no magnetic order in half, and typically differed by a factor of two in the rest."}, "caution": "Some of these results are doubtful; see the notes after them.", "values": {"log_moment_slope_with_log_volume": null, "hydrostatic_bulk_modulus_GPa": 84.3}, "structure": {"cell": {"a": 3.946, "c": 10.278}, "sites": [["Ca", "2a", 0, 0, 0], ["Co", "4d", 0, 0.5, 0.25], ["Ge", "4e", 0, 0, 0.368]], "relaxed_in": "r²SCAN", "starting_structure": "a calculated one from the Materials Project"}, "ground_state": {"method": "r²SCAN", "program": "dft", "energy_above_hull_meV_per_atom": 0, "magnetic_order": "antiferromagnetic", "kind_of_order_is_decided_in_this_method": false}, "notes_on_the_results": {"notes": ["With 2% less and more volume (steps of 0.02 in ln V), and the shape and atoms relaxed, in the same magnetic order, the pressure changes by +1.77 and −1.60 GPa, which is a bulk modulus of 84.3 GPa. Each 1% of volume changes a by 0.33% and c by 0.34%.", "The integral of the spin density's size, which is 0.26 μB per atom, changes by −55.34% when squeezed and by +32.11% when stretched. Those make no single slope, as where the spin state changes. The squeezed side alone gives a d ln m/d ln V of 27.67 and the stretched side 16.06, and neither counts as a result.", "The remaining notes are on the crystal's structure and ground state.", "The magnetic order is undecided, since the lowest states are too close to rank with confidence. DFT often gives a metal weak moments that the real one lacks, so this one's may not be real."]}, "run_times": {"this_property": ["r²SCAN relaxation in a fixed cell, 6 runs (10 atoms, 588 k-points, spin-polarised): from 17 s (1 step) to 1.8 min (3 steps) on 16 vCPUs, summing to 5.9 min."]}}